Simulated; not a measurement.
{"formula": "AgAlSe2", "space_group": "R-3m", "property": "spin–orbit splittings at the band edges", "method": {"name": "r²SCAN with spin–orbit coupling", "program": "dft", "known_error": "In our tests on 11 semiconductors with no atom heavier than tellurium, r²SCAN's split-off energies were typically 5% under the measured ones (in Carrier and Wei, arXiv:cond-mat/0403409), while its gaps are usually too narrow, and its spin splittings have had only one test against measurement (Sakano et al., arXiv:1205.3005)."}, "notes": ["The bands, and so the gap, were made self-consistent with spin–orbit coupling, with no atom moved.", "The crystal has an inversion, which with time reversal keeps every level twofold, so no band's spins are split.", "Coordinates of k are in the reciprocal axes of the conventional cell.", "The remaining notes are on the crystal's structure and ground state.", "r²SCAN puts Cu's and Ag's filled d levels too high, so such a compound's gap is typically 0.6 to 1.1 eV too narrow, and can close."], "structure": {"cell": {"a": 3.737, "c": 22.996}, "sites": [["Ag", "3a", 0, 0, 0], ["Al", "3b", 0, 0, 0.5], ["Se", "6c", 0, 0, 0.1075]], "relaxed_in": "r²SCAN", "starting_structure": "a calculated one from the Alexandria database"}, "values": {"r²SCAN_gap_without_the_coupling_eV": 1.35, "r²SCAN_gap_with_the_coupling_eV": 1.35, "valence_top_at": "near k = (0, 0.14, 1)", "conduction_bottom_at": "Γ", "valence_spin_splitting_meV": 0, "valence_spin_splitting_coefficient_α_eV_Å": 0, "conduction_spin_splitting_meV": 0, "conduction_spin_splitting_coefficient_α_eV_Å": 0}, "measured": ["Measured on AgAlSe2 (chalcopyrite, I-42d): band gap 2.55 eV.", "Measured on AgAlSe2 (I-42d): band gap 2.7 eV (powder, diffuse reflectance)."], "ground_state": {"method": "r²SCAN", "program": "dft", "energy_above_hull_meV_per_atom": 104, "magnetic_order": "none"}, "notes_on_the_results": {"notes": ["Without the coupling, neither edge is a threefold level that lies clear of the other bands, so no split-off energy is given.", "The remaining notes are on the crystal's structure and ground state.", "The crystal lies 104 meV per atom above another structure of this formula, a measured one (COD 1509160) in space group I-42d."]}, "run_times": {"this_property": ["r²SCAN+SOC single point with band energies (4 atoms, 100 k-points, with a search for the band edges over many further k-points): 5 s on 16 vCPUs (AMD EPYC)."]}}